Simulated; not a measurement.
{"formula": "Pb3WO6", "space_group": "P2_1/c", "property": "spin–orbit splittings at the band edges", "method": {"name": "r²SCAN with spin–orbit coupling", "program": "dft", "known_error": "In our tests on 11 semiconductors with no atom heavier than tellurium, r²SCAN's split-off energies were typically 5% under the measured ones (in Carrier and Wei, arXiv:cond-mat/0403409), while its gaps are usually too narrow, and its spin splittings have had only one test against measurement (Sakano et al., arXiv:1205.3005)."}, "notes": ["The bands, and so the gap, were made self-consistent with spin–orbit coupling, with no atom moved.", "The crystal has an inversion, which with time reversal keeps every level twofold, so no band's spins are split.", "Coordinates of k are in the reciprocal axes of the conventional cell.", "The remaining notes are on the crystal's structure and ground state.", "A real form can lie above another if it is made at high pressure or temperature. DFT can also misrank two forms, as r²SCAN puts rutile above anatase, and hcp Co above bcc.", "The gap in r²SCAN+rVV10 is typically 20 to 30% too narrow, by our tests.", "With spin–orbit coupling a gap in r²SCAN+rVV10 is usually too narrow, so it needn't be nearer the real one than the gap without."], "caution": "The crystal's structure or ground state is in some doubt; see the notes after the results.", "values": {"r²SCAN_gap_without_the_coupling_eV": 2.41, "r²SCAN_gap_with_the_coupling_eV": 2.3, "valence_top_at": "near k = (0.04, 0, 0.08)", "conduction_bottom_at": "near k = (0.17, 0, 0)", "valence_spin_splitting_meV": 0, "valence_spin_splitting_coefficient_α_eV_Å": 0, "conduction_spin_splitting_meV": 0, "conduction_spin_splitting_coefficient_α_eV_Å": 0}, "structure": {"cell": {"a": 7.912, "b": 8.583, "c": 10.009, "beta": 93.29}, "sites": [["Pb", "4e", -0.0054, 0.2007, 0.502], ["Pb", "4e", 0.2278, 0.5045, 0.7374], ["Pb", "4e", 0.2874, -0.0345, 0.7867], ["W", "4e", 0.4907, 0.6932, 0.0107], ["O", "4e", 0.0434, -0.0042, 0.6412], ["O", "4e", 0.2629, 0.6745, 0.9069], ["O", "4e", 0.3052, 0.1889, 0.3879], ["O", "4e", 0.3571, 0.7533, 0.1483], ["O", "4e", 0.448, 0.0328, 0.6124], ["O", "4e", 0.5433, 0.6366, 0.4211]], "relaxed_in": "r²SCAN+rVV10", "starting_structure": "a calculated one from the Materials Project"}, "ground_state": {"method": "r²SCAN+rVV10", "program": "dft", "energy_above_hull_meV_per_atom": 45, "magnetic_order": "none"}, "notes_on_the_results": {"notes": ["Without the coupling, neither edge is a threefold level that lies clear of the other bands, so no split-off energy is given.", "The remaining notes are on the crystal's structure and ground state.", "The crystal's relaxation moved far from the starting structure.", "The crystal's strongest bonds, judged by their lengths, formed chains before its relaxation, and now form a three-dimensional network.", "The crystal lies 45 meV per atom above another structure of this formula, one built by analogy with a form of Pb₃UO₆, in space group Pna2_1.", "The ground state's band edges weren't searched for again with spin–orbit coupling, so its gap with that may be too wide."]}, "run_times": {"this_property": ["r²SCAN single point, 2 runs (40 atoms): 8 s (3×3×3 k-mesh) and 25 s (60 k-points) on 16 vCPUs (AMD EPYC).", "r²SCAN single point with band energies, 4 runs (40 atoms, 3×3×3 k-mesh): from 11 s (bands at 6 k-points) to 35 s (bands at 68 k-points) on 16 vCPUs (AMD EPYC), summing to 85 s.", "r²SCAN+SOC single point with band energies (40 atoms, 3×3×3 k-mesh, with a search for the band edges over many further k-points): 48 s on 16 vCPUs (AMD EPYC).", "Together these used 44 vCPU-minutes."]}}